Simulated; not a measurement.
{"material": "amorphous In₀.₈Si₀.₂O₁.₆ on GaN", "family": "amorphous insulators on GaN and silicon carbide", "design": {"channel": "GaN", "host": "In", "guest": "Si", "share": 0.2, "nitrogen": 0}, "what": "one periodic stack of amorphous In₀.₈Si₀.₂O₁.₆ and GaN(0001), with two interfaces", "formula": "Ga120In36H18N120O81Si9", "method": "Quenched from the melt with the learned potential PET-MAD, and partly relaxed in r²SCAN with the channel's inner planes held. The barriers use this stack's line-up, HSE06 edges for the channel, and dielectric-dependent PBE0 edges for the vibrating glass. The channel is two mirrored halves, whose backs are capped with hydrogen and face each other across a gap.", "check_against_measurements": {"summary": "Barriers for holes were compared with 18 photoemission values from three groups, mostly of simple oxides on GaN. A change of insulator within one group's values was 0.63 eV off, against 1.03 eV for predicting no change, but among the metal oxides alone it was hardly better than predicting no change. Barriers for electrons failed the same check (1.6 eV off, no better than no change), and oxynitrides, the interface's own dipole and the other properties are unchecked.", "properties": {"barrier for holes": {"bar": "missed, with an error in a change of 0.63 eV, where 0.5 was allowed and predicting no change gives 1.03", "least_change_taken_as_resolved": "0.65 eV"}}, "failed": {"barrier for electrons": "an error in a change of 1.63 eV, against a bar of 0.50 and 1.60 for predicting no change"}}, "known_limit": "Against 12 measured cases on GaN and SiC, ten of this method's conduction edges were within about 0.8 eV, as often high as low. MgO's was about 3 eV too low, and that of an oxide of Al and Ti 1.5 eV too high. So a change in the barrier for electrons between insulators was no better than predicting none.", "caveats": ["By our own rule, a cell is partly crystallised if its cations' strongest Bragg peak is over half a perfect crystal's. Glassy ones have 0.15 to 0.4 of it, and some lie between.", "The hybrid's gaps of these glasses can miss those of real films by about 2 eV either way. Silica's is 9.9 eV against a measured 8.9 (Afanas'ev and Stesmans, 2000), and MgO's barriers on GaN are 2.3 eV for holes and 0.1 for electrons, against a measured 1.2 and 2.8 (Supardan and colleagues, 2019)."], "quench_ps": 13.8, "partly_crystallised": false, "strongest_bragg_peak_of_the_cations": 0.29, "barriers_ev": {"electrons": -0.681, "holes": 1.025}, "r2scan_gap_at_one_k_point_ev": 1.938, "largest_force_left_ev_angstrom": 0.101, "structure_from_learned_potential": {"lattice_angstrom": [[9.567, 5.524, 0.0], [-9.567, 5.524, 0.0], [0.0, 0.0, 46.649]], "sites_fractional": [["Ga", 0.9876, 0.4912, 0.6005], ["Ga", 0.1635, 0.8306, 0.6031], ["Ga", 0.9945, 0.9972, 0.6009], ["Ga", 0.1603, 0.3298, 0.6029], ["Ga", 0.3266, 0.6614, 0.6013], ["Ga", 0.3329, 0.1661, 0.5974], ["Ga", 0.4965, 0.5004, 0.5991], ["Ga", 0.6616, 0.8298, 0.6028], ["Ga", 0.4995, 0.9955, 0.6047], ["Ga", 0.6605, 0.3319, 0.6003], ["Ga", 0.8313, 0.6659, 0.5992], ["Ga", 0.8305, 0.1655, 0.6027], ["N", 0.1587, 0.6628, 0.5888], ["N", 0.3324, 0.9954, 0.5888], ["N", 0.1629, 0.1645, 0.5878], ["N", 0.3264, 0.4959, 0.5875], ["N", 0.4949, 0.8286, 0.5885], ["N", 0.4975, 0.333, 0.5855], ["N", 0.6642, 0.667, 0.587], ["N", 0.8275, 0.9963, 0.5882], ["N", 0.6621, 0.1647, 0.5888], ["N", 0.8257, 0.4963, 0.5865], ["N", 0.0016, 0.8344, 0.5874], ["N", 0.9954, 0.3289, 0.5871], ["Ga", 0.1655, 0.6664, 0.5464], ["Ga", 0.3338, 0.9982, 0.5464], ["Ga", 0.1655, 0.1669, 0.5458], ["Ga", 0.3317, 0.4991, 0.5459], ["Ga", 0.4998, 0.8331, 0.5466], ["Ga", 0.5006, 0.3338, 0.5446], ["Ga", 0.6665, 0.6675, 0.5455], ["Ga", 0.8322, 0.9995, 0.5463], ["Ga", 0.6661, 0.1659, 0.5466], ["Ga", 0.8324, 0.4992, 0.5452], ["Ga", 0.0012, 0.8341, 0.5458], ["Ga", 0.9994, 0.3322, 0.5459], ["N", 0.0, 0.5, 0.5321], ["N", 0.1667, 0.8333, 0.5321], ["N", 0.0, 0.0, 0.5321], ["N", 0.1667, 0.3333, 0.5321], ["N", 0.3333, 0.6667, 0.5321], ["N", 0.3333, 0.1667, 0.5321], ["N", 0.5, 0.5, 0.5321], ["N", 0.6667, 0.8333, 0.5321], ["N", 0.5, 0.0, 0.5321], ["N", 0.6667, 0.3333, 0.5321], ["N", 0.8333, 0.6667, 0.5321], ["N", 0.8333, 0.1667, 0.5321], ["Ga", 0.0, 0.5, 0.4901], ["Ga", 0.1667, 0.8333, 0.4901], ["Ga", 0.0, 0.0, 0.4901], ["Ga", 0.1667, 0.3333, 0.4901], ["Ga", 0.3333, 0.6667, 0.4901], ["Ga", 0.3333, 0.1667, 0.4901], ["Ga", 0.5, 0.5, 0.4901], ["Ga", 0.6667, 0.8333, 0.4901], ["Ga", 0.5, 0.0, 0.4901], ["Ga", 0.6667, 0.3333, 0.4901], ["Ga", 0.8333, 0.6667, 0.4901], ["Ga", 0.8333, 0.1667, 0.4901], ["N", 0.1667, 0.6667, 0.4764], ["N", 0.3333, 1.0, 0.4764], ["N", 0.1667, 0.1667, 0.4764], ["N", 0.3333, 0.5, 0.4764], ["N", 0.5, 0.8333, 0.4764], ["N", 0.5, 0.3333, 0.4764], ["N", 0.6667, 0.6667, 0.4764], ["N", 0.8333, 1.0, 0.4764], ["N", 0.6667, 0.1667, 0.4764], ["N", 0.8333, 0.5, 0.4764], ["N", 0.0, 0.8333, 0.4764], ["N", 1.0, 0.3333, 0.4764], ["Ga", 0.1667, 0.6667, 0.4344], ["Ga", 0.3333, 1.0, 0.4344], ["Ga", 0.1667, 0.1667, 0.4344], ["Ga", 0.3333, 0.5, 0.4344], ["Ga", 0.5, 0.8333, 0.4344], ["Ga", 0.5, 0.3333, 0.4344], ["Ga", 0.6667, 0.6667, 0.4344], ["Ga", 0.8333, 1.0, 0.4344], ["Ga", 0.6667, 0.1667, 0.4344], ["Ga", 0.8333, 0.5, 0.4344], ["Ga", 0.0, 0.8333, 0.4344], ["Ga", 1.0, 0.3333, 0.4344], ["N", 0.0, 0.5, 0.4207], ["N", 0.1667, 0.8333, 0.4207], ["N", 0.0, 0.0, 0.4207], ["N", 0.1667, 0.3333, 0.4207], ["N", 0.3333, 0.6667, 0.4207], ["N", 0.3333, 0.1667, 0.4207], ["N", 0.5, 0.5, 0.4207], ["N", 0.6667, 0.8333, 0.4207], ["N", 0.5, 0.0, 0.4207], ["N", 0.6667, 0.3333, 0.4207], ["N", 0.8333, 0.6667, 0.4207], ["N", 0.8333, 0.1667, 0.4207], ["Ga", 0.0, 0.5, 0.3788], ["Ga", 0.1667, 0.8333, 0.3788], ["Ga", 0.0, 0.0, 0.3788], ["Ga", 0.1667, 0.3333, 0.3788], ["Ga", 0.3333, 0.6667, 0.3788], ["Ga", 0.3333, 0.1667, 0.3788], ["Ga", 0.5, 0.5, 0.3788], ["Ga", 0.6667, 0.8333, 0.3788], ["Ga", 0.5, 0.0, 0.3788], ["Ga", 0.6667, 0.3333, 0.3788], ["Ga", 0.8333, 0.6667, 0.3788], ["Ga", 0.8333, 0.1667, 0.3788], ["N", 0.1667, 0.6667, 0.365], ["N", 0.3333, 1.0, 0.365], ["N", 0.1667, 0.1667, 0.365], ["N", 0.3333, 0.5, 0.365], ["N", 0.5, 0.8333, 0.365], ["N", 0.5, 0.3333, 0.365], ["N", 0.6667, 0.6667, 0.365], ["N", 0.8333, 1.0, 0.365], ["N", 0.6667, 0.1667, 0.365], ["N", 0.8333, 0.5, 0.365], ["N", 0.0, 0.8333, 0.365], ["N", 1.0, 0.3333, 0.365], ["H", 0.3333, 1.0, 0.3432], ["H", 0.1667, 0.1667, 0.3432], ["H", 0.3333, 0.5, 0.3432], ["H", 0.5, 0.8333, 0.3432], ["H", 0.6667, 0.6667, 0.3432], ["H", 0.6667, 0.1667, 0.3432], ["H", 0.8333, 0.5, 0.3432], ["H", 0.0, 0.8333, 0.3432], ["H", 1.0, 0.3333, 0.3432], ["Ga", 0.0037, 0.5021, 0.9984], ["Ga", 0.1638, 0.8313, 0.9989], ["Ga", 0.0009, 0.002, 0.0015], ["Ga", 0.1683, 0.3363, 0.002], ["Ga", 0.3419, 0.6768, 0.9976], ["Ga", 0.3326, 0.1697, 0.9971], ["Ga", 0.503, 0.5019, 0.0007], ["Ga", 0.6712, 0.8357, 0.0023], ["Ga", 0.5018, 0.0058, 0.9991], ["Ga", 0.6728, 0.3327, 0.9981], ["Ga", 0.8335, 0.6669, 0.0025], ["Ga", 0.8373, 0.1689, 0.002], ["N", 0.1717, 0.6692, 0.0128], ["N", 0.3327, 0.0025, 0.0117], ["N", 0.1704, 0.1694, 0.0143], ["N", 0.336, 0.506, 0.0128], ["N", 0.5033, 0.8403, 0.0133], ["N", 0.5028, 0.332, 0.012], ["N", 0.6659, 0.6661, 0.0153], ["N", 0.8365, 0.0018, 0.0154], ["N", 0.6685, 0.1664, 0.014], ["N", 0.8359, 0.4985, 0.0135], ["N", 0.0008, 0.8358, 0.0145], ["N", 0.0033, 0.3387, 0.0146], ["Ga", 0.1674, 0.6668, 0.0547], ["Ga", 0.3331, 0.0005, 0.0545], ["Ga", 0.1679, 0.1669, 0.0558], ["Ga", 0.3339, 0.5017, 0.0552], ["Ga", 0.4997, 0.8342, 0.0553], ["Ga", 0.5004, 0.3324, 0.0546], ["Ga", 0.6665, 0.6663, 0.0564], ["Ga", 0.834, 0.0003, 0.0564], ["Ga", 0.6666, 0.1665, 0.0555], ["Ga", 0.8337, 0.4987, 0.0552], ["Ga", 0.0006, 0.8339, 0.0559], ["Ga", 0.0005, 0.3348, 0.0559], ["N", 0.0, 0.5, 0.0694], ["N", 0.1667, 0.8333, 0.0694], ["N", 0.0, 0.0, 0.0694], ["N", 0.1667, 0.3333, 0.0694], ["N", 0.3333, 0.6667, 0.0694], ["N", 0.3333, 0.1667, 0.0694], ["N", 0.5, 0.5, 0.0694], ["N", 0.6667, 0.8333, 0.0694], ["N", 0.5, 0.0, 0.0694], ["N", 0.6667, 0.3333, 0.0694], ["N", 0.8333, 0.6667, 0.0694], ["N", 0.8333, 0.1667, 0.0694], ["Ga", 0.0, 0.5, 0.1113], ["Ga", 0.1667, 0.8333, 0.1113], ["Ga", 0.0, 0.0, 0.1113], ["Ga", 0.1667, 0.3333, 0.1113], ["Ga", 0.3333, 0.6667, 0.1113], ["Ga", 0.3333, 0.1667, 0.1113], ["Ga", 0.5, 0.5, 0.1113], ["Ga", 0.6667, 0.8333, 0.1113], ["Ga", 0.5, 0.0, 0.1113], ["Ga", 0.6667, 0.3333, 0.1113], ["Ga", 0.8333, 0.6667, 0.1113], ["Ga", 0.8333, 0.1667, 0.1113], ["N", 0.1667, 0.6667, 0.1251], ["N", 0.3333, 1.0, 0.1251], ["N", 0.1667, 0.1667, 0.1251], ["N", 0.3333, 0.5, 0.1251], ["N", 0.5, 0.8333, 0.1251], ["N", 0.5, 0.3333, 0.1251], ["N", 0.6667, 0.6667, 0.1251], ["N", 0.8333, 1.0, 0.1251], ["N", 0.6667, 0.1667, 0.1251], ["N", 0.8333, 0.5, 0.1251], ["N", 0.0, 0.8333, 0.1251], ["N", 1.0, 0.3333, 0.1251], ["Ga", 0.1667, 0.6667, 0.167], ["Ga", 0.3333, 1.0, 0.167], ["Ga", 0.1667, 0.1667, 0.167], ["Ga", 0.3333, 0.5, 0.167], ["Ga", 0.5, 0.8333, 0.167], ["Ga", 0.5, 0.3333, 0.167], ["Ga", 0.6667, 0.6667, 0.167], ["Ga", 0.8333, 1.0, 0.167], ["Ga", 0.6667, 0.1667, 0.167], ["Ga", 0.8333, 0.5, 0.167], ["Ga", 0.0, 0.8333, 0.167], ["Ga", 1.0, 0.3333, 0.167], ["N", 0.0, 0.5, 0.1807], ["N", 0.1667, 0.8333, 0.1807], ["N", 0.0, 0.0, 0.1807], ["N", 0.1667, 0.3333, 0.1807], ["N", 0.3333, 0.6667, 0.1807], ["N", 0.3333, 0.1667, 0.1807], ["N", 0.5, 0.5, 0.1807], ["N", 0.6667, 0.8333, 0.1807], ["N", 0.5, 0.0, 0.1807], ["N", 0.6667, 0.3333, 0.1807], ["N", 0.8333, 0.6667, 0.1807], ["N", 0.8333, 0.1667, 0.1807], ["Ga", 0.0, 0.5, 0.2227], ["Ga", 0.1667, 0.8333, 0.2227], ["Ga", 0.0, 0.0, 0.2227], ["Ga", 0.1667, 0.3333, 0.2227], ["Ga", 0.3333, 0.6667, 0.2227], ["Ga", 0.3333, 0.1667, 0.2227], ["Ga", 0.5, 0.5, 0.2227], ["Ga", 0.6667, 0.8333, 0.2227], ["Ga", 0.5, 0.0, 0.2227], ["Ga", 0.6667, 0.3333, 0.2227], ["Ga", 0.8333, 0.6667, 0.2227], ["Ga", 0.8333, 0.1667, 0.2227], ["N", 0.1667, 0.6667, 0.2364], ["N", 0.3333, 1.0, 0.2364], ["N", 0.1667, 0.1667, 0.2364], ["N", 0.3333, 0.5, 0.2364], ["N", 0.5, 0.8333, 0.2364], ["N", 0.5, 0.3333, 0.2364], ["N", 0.6667, 0.6667, 0.2364], ["N", 0.8333, 1.0, 0.2364], ["N", 0.6667, 0.1667, 0.2364], ["N", 0.8333, 0.5, 0.2364], ["N", 0.0, 0.8333, 0.2364], ["N", 1.0, 0.3333, 0.2364], ["H", 0.3333, 1.0, 0.2583], ["H", 0.1667, 0.1667, 0.2583], ["H", 0.3333, 0.5, 0.2583], ["H", 0.5, 0.8333, 0.2583], ["H", 0.6667, 0.6667, 0.2583], ["H", 0.6667, 0.1667, 0.2583], ["H", 0.8333, 0.5, 0.2583], ["H", 0.0, 0.8333, 0.2583], ["H", 1.0, 0.3333, 0.2583], ["O", 0.4478, 0.3769, 0.895], ["O", 0.0577, 0.6312, 0.6802], ["In", 0.9526, 0.6507, 0.9351], ["O", 0.8182, 0.1504, 0.6416], ["In", 0.2729, 0.5231, 0.7951], ["O", 0.8157, 0.6533, 0.964], ["O", 0.884, 0.9511, 0.6962], ["In", 0.8161, 0.813, 0.8825], ["O", 0.2227, 0.1925, 0.8676], ["O", 0.5644, 0.9086, 0.7026], ["Si", 0.4349, 0.9369, 0.7113], ["O", 0.4229, 0.6047, 0.7007], ["O", 0.4837, 0.1603, 0.848], ["In", 0.6648, 0.6589, 0.9389], ["Si", 0.1857, 0.745, 0.8198], ["In", 0.9891, 0.2197, 0.7822], ["O", 0.6283, 0.3345, 0.6411], ["O", 0.0121, 0.18, 0.9162], ["O", 0.8008, 0.625, 0.7927], ["In", 0.0391, 0.089, 0.8485], ["O", 0.1275, 0.9012, 0.6944], ["In", 0.1917, 0.5807, 0.9332], ["O", 0.9542, 0.0281, 0.8073], ["O", 0.2972, 0.1923, 0.7351], ["O", 0.2748, 0.8998, 0.8358], ["O", 0.1479, 0.1695, 0.6896], ["O", 0.7482, 0.7811, 0.8406], ["In", 0.0873, 0.0288, 0.729], ["O", 0.304, 0.1102, 0.8038], ["O", 0.8359, 0.0168, 0.8674], ["O", 0.0156, 0.5161, 0.959], ["O", 0.0159, 0.0361, 0.9615], ["O", 0.3159, 0.8209, 0.6886], ["O", 0.489, 0.4758, 0.6378], ["In", 0.2889, 0.363, 0.7082], ["O", 0.466, 0.4602, 0.7378], ["O", 0.1809, 0.8585, 0.6438], ["O", 0.2979, 0.7186, 0.8034], ["O", 0.213, 0.3243, 0.7826], ["O", 0.4544, 0.3363, 0.6844], ["In", 0.4795, 0.7732, 0.6668], ["O", 0.08, 0.7423, 0.7952], ["In", 0.8346, 0.5203, 0.6661], ["In", 0.6626, 0.1464, 0.6693], ["O", 0.3557, 0.1905, 0.6376], ["O", 0.3681, 0.7114, 0.9576], ["O", 0.1541, 0.3162, 0.9618], ["In", 0.9429, 0.3973, 0.8393], ["O", 0.5378, 0.4521, 0.8022], ["In", 0.6808, 0.1921, 0.7821], ["O", 0.5556, 0.2246, 0.9124], ["In", 0.345, 0.3585, 0.9354], ["O", 0.3819, 0.9129, 0.7431], ["In", 0.4697, 0.8544, 0.7758], ["In", 0.9433, 0.5307, 0.7783], ["O", 0.2687, 0.9704, 0.9022], ["In", 0.5573, 0.6268, 0.8294], ["Si", 0.4856, 0.3409, 0.6508], ["In", 0.7423, 0.9662, 0.8236], ["O", 0.5738, 0.7981, 0.8062], ["O", 0.1315, 0.8191, 0.9604], ["In", 0.154, 0.985, 0.9367], ["O", 0.733, 0.3454, 0.6936], ["In", 0.5663, 0.879, 0.9363], ["O", 0.4021, 0.6435, 0.7582], ["In", 0.38, 0.1614, 0.8837], ["O", 0.9924, 0.9951, 0.6409], ["In", 0.1836, 0.0493, 0.6609], ["In", 0.9559, 0.8368, 0.8027], ["In", 0.2611, 0.3952, 0.872], ["Si", 0.4935, 0.6203, 0.7332], ["In", 0.6697, 0.4089, 0.8853], ["O", 0.0131, 0.8797, 0.8493], ["O", 0.483, 0.0916, 0.6979], ["O", 0.8789, 0.3145, 0.7607], ["Si", 0.1648, 0.7951, 0.6773], ["O", 0.6883, 0.0923, 0.9199], ["O", 0.1351, 0.3217, 0.6419], ["O", 0.4992, 0.5022, 0.9612], ["O", 0.5736, 0.2816, 0.7613], ["Si", 0.6144, 0.1691, 0.9382], ["O", 0.6807, 0.8309, 0.9636], ["In", 0.9075, 0.3647, 0.7183], ["O", 0.8537, 0.6747, 0.6376], ["O", 0.1002, 0.3912, 0.7001], ["Si", 0.6943, 0.4878, 0.8124], ["O", 0.9674, 0.8582, 0.7559], ["O", 0.9732, 0.1201, 0.744], ["O", 0.7695, 0.3925, 0.8086], ["O", 0.3161, 0.1731, 0.9565], ["O", 0.0447, 0.2986, 0.8591], ["O", 0.6589, 0.7392, 0.7358], ["O", 0.5008, 0.031, 0.8031], ["O", 0.5155, 0.9785, 0.6434], ["Si", 0.3928, 0.0581, 0.8221], ["O", 0.6734, 0.0125, 0.7633], ["In", 0.5294, 0.2782, 0.7194], ["O", 0.817, 0.1608, 0.6992], ["In", 0.381, 0.2808, 0.7764], ["O", 0.873, 0.1715, 0.964], ["O", 0.2765, 0.4785, 0.9122], ["O", 0.3095, 0.6498, 0.6409], ["O", 0.0927, 0.6496, 0.9057], ["O", 0.773, 0.6356, 0.692], ["In", 0.1314, 0.4946, 0.6612], ["In", 0.8626, 0.1904, 0.8909], ["In", 0.8156, 0.8022, 0.6647], ["O", 0.6514, 0.802, 0.6424], ["O", 0.9089, 0.5527, 0.7365], ["O", 0.5111, 0.025, 0.958], ["O", 0.9481, 0.4543, 0.6388], ["O", 0.8235, 0.1793, 0.8142], ["O", 0.6902, 0.2999, 0.9599], ["O", 0.057, 0.4519, 0.801], ["In", 0.9676, 0.1566, 0.6708], ["O", 0.8199, 0.3453, 0.8761], ["O", 0.6867, 0.5136, 0.8466], ["Si", 0.0068, 0.1747, 0.9503], ["O", 0.0924, 0.6412, 0.8458], ["In", 0.1164, 0.8067, 0.8767], ["In", 0.8213, 0.6831, 0.7346], ["In", 0.7653, 0.9824, 0.728], ["O", 0.3501, 0.522, 0.8371], ["O", 0.6307, 0.7727, 0.907], ["O", 0.7645, 0.5966, 0.907], ["O", 0.9846, 0.8455, 0.9095]]}, "structure_after_r2scan": {"lattice_angstrom": [[9.567, 5.524, 0.0], [-9.567, 5.524, 0.0], [0.0, 0.0, 46.649]], "sites_fractional": [["Ga", 0.9883, 0.4911, 0.6008], ["Ga", 0.1644, 0.8307, 0.6033], ["Ga", 0.9953, 0.9974, 0.6011], ["Ga", 0.1608, 0.3301, 0.6029], ["Ga", 0.3279, 0.6619, 0.6014], ["Ga", 0.3336, 0.1663, 0.5976], ["Ga", 0.4973, 0.5003, 0.5992], ["Ga", 0.6625, 0.8295, 0.6028], ["Ga", 0.5007, 0.9957, 0.6048], ["Ga", 0.6612, 0.3317, 0.6004], ["Ga", 0.8321, 0.6658, 0.5994], ["Ga", 0.8311, 0.1653, 0.6028], ["N", 0.1596, 0.663, 0.589], ["N", 0.3332, 0.9958, 0.589], ["N", 0.1636, 0.1649, 0.588], ["N", 0.3274, 0.4961, 0.5877], ["N", 0.4961, 0.829, 0.5886], ["N", 0.4984, 0.333, 0.5857], ["N", 0.6651, 0.6668, 0.5871], ["N", 0.8284, 0.9965, 0.5883], ["N", 0.663, 0.1649, 0.5889], ["N", 0.8263, 0.4962, 0.5868], ["N", 0.0023, 0.8344, 0.5876], ["N", 0.9959, 0.329, 0.5872], ["Ga", 0.1656, 0.6664, 0.5464], ["Ga", 0.3338, 0.9982, 0.5464], ["Ga", 0.1655, 0.167, 0.5458], ["Ga", 0.3317, 0.4992, 0.5459], ["Ga", 0.4999, 0.8331, 0.5466], ["Ga", 0.5007, 0.3339, 0.5446], ["Ga", 0.6666, 0.6675, 0.5456], ["Ga", 0.8322, 0.9995, 0.5463], ["Ga", 0.6662, 0.166, 0.5466], ["Ga", 0.8324, 0.4993, 0.5453], ["Ga", 0.0013, 0.8341, 0.5459], ["Ga", 0.9994, 0.3323, 0.546], ["N", 0.0, 0.5, 0.5321], ["N", 0.1667, 0.8333, 0.5321], ["N", 0.0, 0.0, 0.5321], ["N", 0.1667, 0.3333, 0.5321], ["N", 0.3333, 0.6667, 0.5321], ["N", 0.3333, 0.1667, 0.5321], ["N", 0.5, 0.5, 0.5321], ["N", 0.6667, 0.8333, 0.5321], ["N", 0.5, 0.0, 0.5321], ["N", 0.6667, 0.3333, 0.5321], ["N", 0.8333, 0.6667, 0.5321], ["N", 0.8333, 0.1667, 0.5321], ["Ga", 0.0, 0.5, 0.4901], ["Ga", 0.1667, 0.8333, 0.4901], ["Ga", 0.0, 0.0, 0.4901], ["Ga", 0.1667, 0.3333, 0.4901], ["Ga", 0.3333, 0.6667, 0.4901], ["Ga", 0.3333, 0.1667, 0.4901], ["Ga", 0.5, 0.5, 0.4901], ["Ga", 0.6667, 0.8333, 0.4901], ["Ga", 0.5, 0.0, 0.4901], ["Ga", 0.6667, 0.3333, 0.4901], ["Ga", 0.8333, 0.6667, 0.4901], ["Ga", 0.8333, 0.1667, 0.4901], ["N", 0.1667, 0.6667, 0.4764], ["N", 0.3333, 1.0, 0.4764], ["N", 0.1667, 0.1667, 0.4764], ["N", 0.3333, 0.5, 0.4764], ["N", 0.5, 0.8333, 0.4764], ["N", 0.5, 0.3333, 0.4764], ["N", 0.6667, 0.6667, 0.4764], ["N", 0.8333, 1.0, 0.4764], ["N", 0.6667, 0.1667, 0.4764], ["N", 0.8333, 0.5, 0.4764], ["N", 0.0, 0.8333, 0.4764], ["N", 1.0, 0.3333, 0.4764], ["Ga", 0.1667, 0.6667, 0.4344], ["Ga", 0.3333, 1.0, 0.4344], ["Ga", 0.1667, 0.1667, 0.4344], ["Ga", 0.3333, 0.5, 0.4344], ["Ga", 0.5, 0.8333, 0.4344], ["Ga", 0.5, 0.3333, 0.4344], ["Ga", 0.6667, 0.6667, 0.4344], ["Ga", 0.8333, 1.0, 0.4344], ["Ga", 0.6667, 0.1667, 0.4344], ["Ga", 0.8333, 0.5, 0.4344], ["Ga", 0.0, 0.8333, 0.4344], ["Ga", 1.0, 0.3333, 0.4344], ["N", 0.0, 0.5, 0.4207], ["N", 0.1667, 0.8333, 0.4207], ["N", 0.0, 0.0, 0.4207], ["N", 0.1667, 0.3333, 0.4207], ["N", 0.3333, 0.6667, 0.4207], ["N", 0.3333, 0.1667, 0.4207], ["N", 0.5, 0.5, 0.4207], ["N", 0.6667, 0.8333, 0.4207], ["N", 0.5, 0.0, 0.4207], ["N", 0.6667, 0.3333, 0.4207], ["N", 0.8333, 0.6667, 0.4207], ["N", 0.8333, 0.1667, 0.4207], ["Ga", 0.0, 0.5, 0.3788], ["Ga", 0.1667, 0.8333, 0.3788], ["Ga", 0.0, 0.0, 0.3788], ["Ga", 0.1667, 0.3333, 0.3788], ["Ga", 0.3333, 0.6667, 0.3788], ["Ga", 0.3333, 0.1667, 0.3788], ["Ga", 0.5, 0.5, 0.3788], ["Ga", 0.6667, 0.8333, 0.3788], ["Ga", 0.5, 0.0, 0.3788], ["Ga", 0.6667, 0.3333, 0.3788], ["Ga", 0.8333, 0.6667, 0.3788], ["Ga", 0.8333, 0.1667, 0.3788], ["N", 0.1667, 0.6667, 0.365], ["N", 0.3333, 1.0, 0.365], ["N", 0.1667, 0.1667, 0.365], ["N", 0.3333, 0.5, 0.365], ["N", 0.5, 0.8333, 0.365], ["N", 0.5, 0.3333, 0.365], ["N", 0.6667, 0.6667, 0.365], ["N", 0.8333, 1.0, 0.365], ["N", 0.6667, 0.1667, 0.365], ["N", 0.8333, 0.5, 0.365], ["N", 0.0, 0.8333, 0.365], ["N", 1.0, 0.3333, 0.365], ["H", 0.3333, 1.0, 0.3432], ["H", 0.1667, 0.1667, 0.3432], ["H", 0.3333, 0.5, 0.3432], ["H", 0.5, 0.8333, 0.3432], ["H", 0.6667, 0.6667, 0.3432], ["H", 0.6667, 0.1667, 0.3432], ["H", 0.8333, 0.5, 0.3432], ["H", 0.0, 0.8333, 0.3432], ["H", 1.0, 0.3333, 0.3432], ["Ga", 0.0054, 0.5031, 0.9986], ["Ga", 0.1656, 0.8325, 0.9992], ["Ga", 0.0026, 0.0029, 0.0016], ["Ga", 0.1696, 0.337, 0.0021], ["Ga", 0.3438, 0.6779, 0.9977], ["Ga", 0.3344, 0.1708, 0.9973], ["Ga", 0.5053, 0.5033, 0.0004], ["Ga", 0.6728, 0.8364, 0.0019], ["Ga", 0.5039, 0.0066, 0.999], ["Ga", 0.6747, 0.3332, 0.9982], ["Ga", 0.8347, 0.6675, 0.0024], ["Ga", 0.8389, 0.1697, 0.002], ["N", 0.1736, 0.6704, 0.0129], ["N", 0.3348, 0.0036, 0.0117], ["N", 0.172, 0.1704, 0.0143], ["N", 0.338, 0.5067, 0.0127], ["N", 0.5054, 0.8413, 0.0133], ["N", 0.5048, 0.3334, 0.0119], ["N", 0.6678, 0.6673, 0.0152], ["N", 0.8379, 0.0023, 0.0153], ["N", 0.6702, 0.1671, 0.014], ["N", 0.8374, 0.4994, 0.0135], ["N", 0.002, 0.8365, 0.0144], ["N", 0.0048, 0.3394, 0.0147], ["Ga", 0.1676, 0.6669, 0.0548], ["Ga", 0.3334, 0.0007, 0.0546], ["Ga", 0.1679, 0.167, 0.0558], ["Ga", 0.3341, 0.5018, 0.0552], ["Ga", 0.5, 0.8344, 0.0553], ["Ga", 0.5006, 0.3326, 0.0546], ["Ga", 0.6666, 0.6665, 0.0563], ["Ga", 0.834, 0.0003, 0.0564], ["Ga", 0.6667, 0.1665, 0.0556], ["Ga", 0.8338, 0.4989, 0.0553], ["Ga", 0.0005, 0.834, 0.0559], ["Ga", 0.0006, 0.3349, 0.056], ["N", 0.0, 0.5, 0.0694], ["N", 0.1667, 0.8333, 0.0694], ["N", 0.0, 0.0, 0.0694], ["N", 0.1667, 0.3333, 0.0694], ["N", 0.3333, 0.6667, 0.0694], ["N", 0.3333, 0.1667, 0.0694], ["N", 0.5, 0.5, 0.0694], ["N", 0.6667, 0.8333, 0.0694], ["N", 0.5, 0.0, 0.0694], ["N", 0.6667, 0.3333, 0.0694], ["N", 0.8333, 0.6667, 0.0694], ["N", 0.8333, 0.1667, 0.0694], ["Ga", 0.0, 0.5, 0.1113], ["Ga", 0.1667, 0.8333, 0.1113], ["Ga", 0.0, 0.0, 0.1113], ["Ga", 0.1667, 0.3333, 0.1113], ["Ga", 0.3333, 0.6667, 0.1113], ["Ga", 0.3333, 0.1667, 0.1113], ["Ga", 0.5, 0.5, 0.1113], ["Ga", 0.6667, 0.8333, 0.1113], ["Ga", 0.5, 0.0, 0.1113], ["Ga", 0.6667, 0.3333, 0.1113], ["Ga", 0.8333, 0.6667, 0.1113], ["Ga", 0.8333, 0.1667, 0.1113], ["N", 0.1667, 0.6667, 0.1251], ["N", 0.3333, 1.0, 0.1251], ["N", 0.1667, 0.1667, 0.1251], ["N", 0.3333, 0.5, 0.1251], ["N", 0.5, 0.8333, 0.1251], ["N", 0.5, 0.3333, 0.1251], ["N", 0.6667, 0.6667, 0.1251], ["N", 0.8333, 1.0, 0.1251], ["N", 0.6667, 0.1667, 0.1251], ["N", 0.8333, 0.5, 0.1251], ["N", 0.0, 0.8333, 0.1251], ["N", 1.0, 0.3333, 0.1251], ["Ga", 0.1667, 0.6667, 0.167], ["Ga", 0.3333, 1.0, 0.167], ["Ga", 0.1667, 0.1667, 0.167], ["Ga", 0.3333, 0.5, 0.167], ["Ga", 0.5, 0.8333, 0.167], ["Ga", 0.5, 0.3333, 0.167], ["Ga", 0.6667, 0.6667, 0.167], ["Ga", 0.8333, 1.0, 0.167], ["Ga", 0.6667, 0.1667, 0.167], ["Ga", 0.8333, 0.5, 0.167], ["Ga", 0.0, 0.8333, 0.167], ["Ga", 1.0, 0.3333, 0.167], ["N", 0.0, 0.5, 0.1807], ["N", 0.1667, 0.8333, 0.1807], ["N", 0.0, 0.0, 0.1807], ["N", 0.1667, 0.3333, 0.1807], ["N", 0.3333, 0.6667, 0.1807], ["N", 0.3333, 0.1667, 0.1807], ["N", 0.5, 0.5, 0.1807], ["N", 0.6667, 0.8333, 0.1807], ["N", 0.5, 0.0, 0.1807], ["N", 0.6667, 0.3333, 0.1807], ["N", 0.8333, 0.6667, 0.1807], ["N", 0.8333, 0.1667, 0.1807], ["Ga", 0.0, 0.5, 0.2227], ["Ga", 0.1667, 0.8333, 0.2227], ["Ga", 0.0, 0.0, 0.2227], ["Ga", 0.1667, 0.3333, 0.2227], ["Ga", 0.3333, 0.6667, 0.2227], ["Ga", 0.3333, 0.1667, 0.2227], ["Ga", 0.5, 0.5, 0.2227], ["Ga", 0.6667, 0.8333, 0.2227], ["Ga", 0.5, 0.0, 0.2227], ["Ga", 0.6667, 0.3333, 0.2227], ["Ga", 0.8333, 0.6667, 0.2227], ["Ga", 0.8333, 0.1667, 0.2227], ["N", 0.1667, 0.6667, 0.2364], ["N", 0.3333, 1.0, 0.2364], ["N", 0.1667, 0.1667, 0.2364], ["N", 0.3333, 0.5, 0.2364], ["N", 0.5, 0.8333, 0.2364], ["N", 0.5, 0.3333, 0.2364], ["N", 0.6667, 0.6667, 0.2364], ["N", 0.8333, 1.0, 0.2364], ["N", 0.6667, 0.1667, 0.2364], ["N", 0.8333, 0.5, 0.2364], ["N", 0.0, 0.8333, 0.2364], ["N", 1.0, 0.3333, 0.2364], ["H", 0.3333, 1.0, 0.2583], ["H", 0.1667, 0.1667, 0.2583], ["H", 0.3333, 0.5, 0.2583], ["H", 0.5, 0.8333, 0.2583], ["H", 0.6667, 0.6667, 0.2583], ["H", 0.6667, 0.1667, 0.2583], ["H", 0.8333, 0.5, 0.2583], ["H", 0.0, 0.8333, 0.2583], ["H", 1.0, 0.3333, 0.2583], ["O", 0.4567, 0.3822, 0.8951], ["O", 0.0612, 0.6339, 0.6811], ["In", 0.9578, 0.6527, 0.9354], ["O", 0.8217, 0.1541, 0.6418], ["In", 0.2773, 0.526, 0.7959], ["O", 0.8179, 0.6526, 0.9638], ["O", 0.8871, 0.9537, 0.6966], ["In", 0.8253, 0.8136, 0.8809], ["O", 0.2205, 0.1895, 0.8719], ["O", 0.5679, 0.9097, 0.7033], ["Si", 0.4387, 0.9383, 0.7117], ["O", 0.425, 0.6057, 0.7013], ["O", 0.4855, 0.1632, 0.8486], ["In", 0.6707, 0.6608, 0.938], ["Si", 0.186, 0.7469, 0.8204], ["In", 0.993, 0.2231, 0.7822], ["O", 0.6294, 0.3337, 0.6414], ["O", 0.0154, 0.183, 0.9163], ["O", 0.797, 0.6217, 0.7909], ["In", 0.0487, 0.0931, 0.8482], ["O", 0.1316, 0.904, 0.6952], ["In", 0.195, 0.5797, 0.9338], ["O", 0.9609, 0.0331, 0.8072], ["O", 0.2988, 0.1934, 0.7357], ["O", 0.2777, 0.9014, 0.8363], ["O", 0.1512, 0.1724, 0.6899], ["O", 0.7617, 0.7822, 0.8375], ["In", 0.0884, 0.0306, 0.7295], ["O", 0.3026, 0.1142, 0.8056], ["O", 0.8412, 0.0163, 0.8667], ["O", 0.0185, 0.5169, 0.9592], ["O", 0.0194, 0.038, 0.9615], ["O", 0.3193, 0.8234, 0.6889], ["O", 0.4923, 0.4767, 0.6379], ["In", 0.2922, 0.3649, 0.7087], ["O", 0.4713, 0.4629, 0.7383], ["O", 0.1815, 0.8591, 0.6442], ["O", 0.2939, 0.7191, 0.8027], ["O", 0.217, 0.3281, 0.7827], ["O", 0.457, 0.3379, 0.6848], ["In", 0.4833, 0.7763, 0.6671], ["O", 0.0747, 0.7419, 0.797], ["In", 0.8382, 0.5239, 0.6668], ["In", 0.6655, 0.1508, 0.6692], ["O", 0.3566, 0.1921, 0.6379], ["O", 0.3718, 0.7127, 0.9576], ["O", 0.157, 0.3184, 0.9618], ["In", 0.9468, 0.3982, 0.8394], ["O", 0.5371, 0.451, 0.8029], ["In", 0.6831, 0.1939, 0.7826], ["O", 0.5627, 0.2267, 0.9124], ["In", 0.3494, 0.3607, 0.9354], ["O", 0.3853, 0.9131, 0.7435], ["In", 0.4723, 0.8563, 0.7767], ["In", 0.9473, 0.5322, 0.7784], ["O", 0.2761, 0.9709, 0.903], ["In", 0.5621, 0.6297, 0.83], ["Si", 0.4875, 0.3414, 0.6511], ["In", 0.7492, 0.9709, 0.823], ["O", 0.5689, 0.8028, 0.8094], ["O", 0.1342, 0.822, 0.9607], ["In", 0.1582, 0.9879, 0.9367], ["O", 0.7353, 0.3487, 0.6943], ["In", 0.5705, 0.8786, 0.9355], ["O", 0.4078, 0.6462, 0.7592], ["In", 0.3851, 0.1633, 0.8849], ["O", 0.9943, 0.9967, 0.6412], ["In", 0.1849, 0.0507, 0.6614], ["In", 0.9483, 0.8333, 0.8039], ["In", 0.2651, 0.3957, 0.8725], ["Si", 0.4971, 0.6222, 0.7337], ["In", 0.6753, 0.4107, 0.8848], ["O", 0.0194, 0.883, 0.8503], ["O", 0.4872, 0.0936, 0.6986], ["O", 0.8798, 0.3153, 0.7607], ["Si", 0.1678, 0.7977, 0.6778], ["O", 0.6935, 0.0928, 0.9196], ["O", 0.1365, 0.3242, 0.642], ["O", 0.5044, 0.5052, 0.9608], ["O", 0.5726, 0.2797, 0.7619], ["Si", 0.6208, 0.17, 0.9382], ["O", 0.6828, 0.8305, 0.9632], ["In", 0.9111, 0.3674, 0.7185], ["O", 0.8519, 0.6742, 0.638], ["O", 0.1044, 0.3949, 0.7005], ["Si", 0.6954, 0.488, 0.8121], ["O", 0.9671, 0.8617, 0.7568], ["O", 0.9761, 0.1241, 0.7439], ["O", 0.7716, 0.3937, 0.8087], ["O", 0.3196, 0.1756, 0.9565], ["O", 0.0508, 0.3003, 0.8587], ["O", 0.662, 0.7422, 0.7364], ["O", 0.4997, 0.0348, 0.8029], ["O", 0.5191, 0.981, 0.6436], ["Si", 0.3935, 0.0605, 0.8227], ["O", 0.6782, 0.0125, 0.7648], ["In", 0.5314, 0.2795, 0.7199], ["O", 0.8191, 0.1636, 0.6993], ["In", 0.3815, 0.2809, 0.7769], ["O", 0.8756, 0.1718, 0.964], ["O", 0.2817, 0.4812, 0.9123], ["O", 0.3138, 0.652, 0.6412], ["O", 0.099, 0.6511, 0.9062], ["O", 0.7778, 0.6399, 0.693], ["In", 0.1355, 0.4981, 0.6615], ["In", 0.8665, 0.189, 0.8905], ["In", 0.8178, 0.804, 0.6652], ["O", 0.6543, 0.8045, 0.6426], ["O", 0.9149, 0.5565, 0.7367], ["O", 0.5177, 0.0257, 0.9579], ["O", 0.9519, 0.4588, 0.6393], ["O", 0.8273, 0.1834, 0.8144], ["O", 0.6953, 0.3001, 0.9601], ["O", 0.0605, 0.453, 0.8011], ["In", 0.9705, 0.1589, 0.671], ["O", 0.8239, 0.3452, 0.876], ["O", 0.693, 0.5181, 0.8463], ["Si", 0.0101, 0.1765, 0.9504], ["O", 0.0965, 0.6423, 0.8466], ["In", 0.1232, 0.8089, 0.8775], ["In", 0.8229, 0.6841, 0.7358], ["In", 0.7682, 0.9854, 0.7284], ["O", 0.3546, 0.5236, 0.8378], ["O", 0.6409, 0.7771, 0.9058], ["O", 0.7726, 0.5995, 0.9061], ["O", 0.9901, 0.8471, 0.9098]]}, "definitions": "The barrier for holes is the channel's valence edge less the insulator's, and that for electrons is the insulator's conduction edge less the channel's. By our own rule, the glass's valence edge passes over one filled level for every 20 anions, which in oxides usually puts it 0.2 to 0.7 eV under the highest, and with nitrogen can put it further. Its conduction edge passes over up to as many empty levels that are spread over fewer than ten atoms.", "run_times": ["r²SCAN and HSE06 on the channel's crystal (4 atoms): 11 s on 16 vCPUs (Intel Xeon).", "melt, quench and vibrations of the glass with PET-MAD, 6 runs (117 atoms): 1,659 to 2,165 s each on 4 vCPUs (AMD EPYC).", "r²SCAN relaxation of the glass in the DFT code, 6 runs (117 atoms): 215 to 881 s each on 16 vCPUs (AMD EPYC, Intel Xeon).", "levels of the glass in the DFT code, once with HSE06 and twice with dielectric-dependent PBE0, 6 runs (117 atoms): 331 to 595 s each on 16 vCPUs (AMD EPYC, Intel Xeon).", "melt and quench of the insulator on the channel with PET-MAD, 10 runs (294 atoms): 687 to 1,777 s each on 16 vCPUs (AMD EPYC, Intel Xeon).", "r²SCAN relaxation of the stack in the DFT code, 10 runs (384 atoms): 381 to 871 s each on 16 vCPUs (AMD EPYC, Intel Xeon)."]}